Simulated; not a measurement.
{"step": "H2O2* → 2 OH*", "covered_by": "hfac*, 3 in the cell, or 1.9 a nm²", "abbreviations": {"hfac": "hexafluoroacetylacetonate, C5HO2F6"}, "face": "Ir(111)", "about": "Part of a network of reactions for the thermal atomic layer deposition of Ir on itself. The slab was cut from the crystal at rev-vdW-DF2's lattice (a = 3.859 Å), and is 11.1 Å thick, with its lowest 67% of atoms held. In rev-vdW-DF2's tests of this slab with Cl, CO and an adatom, a finer k-mesh than the energies' moved an energy of adsorption by up to 0.02 eV (1.0%), a wider cell (where the site was the same) by 0.05 eV (2.3%), and more held layers by 0.06 eV (2.9%), where the percentages are of those energies' mean size.", "method": "Plane-wave PAW DFT in our DFT code. rev-vdW-DF2 made the structures and vibrations, from starts that learned potentials proposed, and r²SCAN+rVV10, optB88-vdW and RPBE are single points on those structures. optB88-vdW is close kin to rev-vdW-DF2, so their agreement shows little. RPBE has no dispersion, so it binds large fragments too weakly, to the slab and to each other. A star marks what is adsorbed. Energies are electronic, with no zero-point energy unless they say so. PET-MAD ran with D3 dispersion. The slab is Ir150, with its lowest 100 atoms held, in a cell of 1.61 nm² by 30 Å, with a dipole correction. Its k-mesh is 2×2 shifted for structures and 3×3 shifted for energies, which are extrapolated from a Gaussian smearing of 0.2 eV. Each energy had a search for lower electronic states. rev-vdW-DF2's also tested for a magnet, and the other methods have spin only where it found one. In a bond or a structure the slab's atoms are marked (s) and the layer's (l), and z is from the slab's highest atom under the layer alone. Atoms count as bonded within 1.22 times the sum of their covalent radii plus 0.1 Å, and hollows of different stacking aren't told apart. Wavenumbers are with the slab held still, so by the reduced mass the stretch of a bond to one of its atoms is too low, by up to about half where that atom is much the lighter. The layer is held still too, so the stretch of a heavy atom's bond to one of its light atoms can be several times too low. The layer's copies are spectators, and whatever the equation names is added to them. Every structure has that same count, which stay whole on the slab but are arranged anew, and its energy is taken against the layer alone, as its own search arranged it, which needn't be the lowest way. What is added can squeeze the spectators into the rest of a small cell, which can cost more than on a wide face at this coverage. Only a metal atom that is added, bare or in a complex, may bond to spectators, and not if one of its ligands is their like. Any other bond to one counts as another species, and so as another step. Whether such a layer would form, or last at a process's temperature, isn't tested here. Each reactant and product is at its lowest found, in a cell of its own with the whole layer.", "the_layer_alone_in_rev-vdW-DF2": {"copies_by_their_bonds": {"C to 1 Ir (×2); O to 1 Ir (×2)": 3}}, "search": "The learned potential PET-MAD began 18 scans and 40 guesses with the bonds half made, tried tops in 112 further arrangements of the spectators, and refined the lowest. DFT tried 3 of its lowest paths, and a lower one may exist. Moves between sites, of the spectators too, are taken to be faster than the step.", "known_errors": ["Against 15 barriers of small molecules on Ru, Rh, Ir and NiAl, derived from measurements (three are those of functionals that match molecular beams, one of them RPBE), the mean absolute error was 0.41 eV (46% of the mean size) in rev-vdW-DF2, 0.50 (55%) in r²SCAN+rVV10, 0.35 (39%) in optB88-vdW and 0.16 (18%) in RPBE. On average rev-vdW-DF2 put the 7 from the gas 0.56 eV (77%) too low, the 5 splittings on the surface 0.29 eV (31%) too low and the 3 recombinations 0.28 eV (22%) too high. In rev-vdW-DF2, 29 differences between them of over 0.2 eV (0.87 on average) were 58% off, and 86% had the right sign. So rev-vdW-DF2 missed our pass mark (0.2 eV and 25%, with differences under 50% off and 85% right in sign). RPBE met it. Trends between faces are barely tested. No measured case had a halogen, a precursor or a large ligand, or was on Mo or a silicide.", "That check is of clean faces. Among spectators only two values were checked, water's binding among O on Ru and CO's barrier to burning among O on Rh (with 0.44 of a layer, against the measured 0.5), and the mean absolute error was 0.18 eV (20% of the mean size) in rev-vdW-DF2, 0.33 (37%) in r²SCAN+rVV10, 0.18 (21%) in optB88-vdW and 0.27 (30%) in RPBE. These are too few for a pass.", "A lower arrangement may exist. A fragment that is no step's reactant has seldom had such a start.", "Of 161 random states and tops on covered faces, a search twice as long from another seed found one lower by over 0.1 eV for 29 (18%), by 1.12 eV at most, and only a higher one for 25. It found one for 1 of the 2 that had none.", "In 14 random cases with no spin in the narrower cells, VASP's r²SCAN+rVV10 gave the saddles' heights over their two ends within 0.008 eV of this program's on average (1.0% of their mean size), and 0.04 eV at worst."], "outcome": "The top is a saddle that was converged on DFT's forces, with a negative curvature along its mode. DFT relaxations from its two sides gave the structures before and after it. Those could stop at 0.05 eV/Å, so either may be a shelf and no true minimum. The saddle's mode hardly changes the reacting O–O distance, so it's mainly another motion, such as a turn, a slide or an approach to the slab.", "top_above_the_reactants_eV": {"covered": {"rev-vdW-DF2": 0.01, "r²SCAN+rVV10": -0.01, "optB88-vdW": 0.01, "RPBE": 0.06, "range": "0.07 eV, of values near zero (0.02 eV without RPBE)"}, "clean": {"rev-vdW-DF2": 0.07, "r²SCAN+rVV10": 0.11, "optB88-vdW": 0.07, "RPBE": 0.14}}, "top_above_the_free_molecule_eV": {"covered": {"rev-vdW-DF2": -0.88, "r²SCAN+rVV10": -1.23, "optB88-vdW": -0.91, "RPBE": 0.33, "range": "1.56 eV, 186% of their mean size (0.35 eV without RPBE)", "signs": "differ, but only by RPBE's"}, "clean": {"rev-vdW-DF2": -0.59, "r²SCAN+rVV10": -0.73, "optB88-vdW": -0.6, "RPBE": 0.07}}, "top_above_the_products_eV": {"covered": {"rev-vdW-DF2": 2.31, "r²SCAN+rVV10": 2.49, "optB88-vdW": 2.26, "RPBE": 1.98, "range": "0.51 eV, 23% of their mean size (0.23 eV without RPBE)"}, "clean": {"rev-vdW-DF2": 2.45, "r²SCAN+rVV10": 2.7, "optB88-vdW": 2.44, "RPBE": 2.22}}, "reaction_energy_eV": {"covered": {"rev-vdW-DF2": -2.31, "r²SCAN+rVV10": -2.5, "optB88-vdW": -2.25, "RPBE": -1.92, "range": "0.58 eV, 26% of their mean size (0.25 eV without RPBE)", "signs": "agree"}, "clean": {"rev-vdW-DF2": -2.38, "r²SCAN+rVV10": -2.59, "optB88-vdW": -2.38, "RPBE": -2.07}}, "rise_of_the_top_from_the_clean_face_eV": {"rev-vdW-DF2": -0.29, "r²SCAN+rVV10": -0.49, "optB88-vdW": -0.31, "RPBE": 0.27, "range": "0.76 eV, 224% of their mean size (0.20 eV without RPBE)", "signs": "differ, but only by RPBE's"}, "rates": {"about": "By transition-state theory, at kT/h over the highest in free energy of the top and the two sides, with no tunnelling, diffusion or count of equivalent paths. Where two fragments meet, a constant is per site, and is to be multiplied by both coverages. The adsorbate's atoms vibrate harmonically on a rigid slab, with imaginary modes and those under 50 cm⁻¹ raised to that, which understates the entropy of what is loosely bound. They leave out the layer's own vibrations and the entropy of its arrangements.", "°C": [200, 300, 400], "forward": {"rev-vdW-DF2_zero_point_change_to_the_top_eV": -0.01, "rev-vdW-DF2_prefactor_over_the_top_at_300_°C_per_s": "1.8e+12", "log10_rate_constant_per_s": {"rev-vdW-DF2": [12.3, 12.3, 12.3], "r²SCAN+rVV10": [12.5, 12.5, 12.4], "optB88-vdW": [12.2, 12.2, 12.2], "RPBE": [11.7, 11.8, 11.9], "range": [0.8, 0.7, 0.5], "range_without_RPBE": [0.3, 0.3, 0.2]}}, "backward": {"rev-vdW-DF2_zero_point_change_to_the_top_eV": 0.04, "rev-vdW-DF2_prefactor_over_the_top_at_300_°C_per_s": "1.8e+12", "log10_rate_constant_per_s": {"rev-vdW-DF2": [-12.7, -8.4, -5.4], "r²SCAN+rVV10": [-14.6, -9.9, -6.7], "optB88-vdW": [-12.1, -7.9, -4.9], "RPBE": [-9.2, -5.5, -2.9], "range": [5.4, 4.4, 3.8], "range_without_RPBE": [2.5, 2.0, 1.8]}}, "from_the_gas": {"about": "Of an ideal gas that is trapped at every collision, and then either leaves or takes this step, on 15 sites a nm². It assumes a free way to where the path begins, which may be a ready hole in the layer, so the real chance may be orders of magnitude lower.", "collisions_per_site_and_s_at_10_Pa": [14000.0, 13000.0, 12000.0], "log10_chance_per_collision_if_the_way_in_is_free": {"rev-vdW-DF2": [0.0, 0.0, 0.0], "r²SCAN+rVV10": [0.0, 0.0, 0.0], "optB88-vdW": [0.0, 0.0, 0.0], "RPBE": [-8.9, -8.1, -7.6], "range": [8.9, 8.1, 7.6], "range_without_RPBE": [0.0, 0.0, 0.0]}}}, "in_rev-vdW-DF2": {"apart": {"H2O2*": "O to 1 Ir", "OH*": "O to 1 Ir"}, "along_the_path": {"before": {"eV_against_the_top_on_the_structures_mesh": 0.0, "parting_O1–O3_Å": 1.48, "bonded": "O to 1 Ir"}, "top": {"eV_against_the_top_on_the_structures_mesh": 0.0, "parting_O1–O3_Å": 1.5, "bonded": "O to 1 Ir"}, "after": {"eV_against_the_top_on_the_structures_mesh": -2.02, "parting_O1–O3_Å": 2.6, "bonded": "O to 1 Ir (×2)"}}, "at_the_top": {"bonds_to_the_slab_Å": {"O1–Ir(s)": [2.17]}, "own_bonds_Å": {"O1–H2": 1.01, "O1–O3": 1.5, "O3–H4": 1.01}, "bader_charge_e": 0.14, "bader_charges_e": {"O1": -0.58, "H2": 0.63, "O3": -0.52, "H4": 0.61}, "work_function_eV": {"the_layer_alone": 6.14, "with_it": 6.02}, "wavenumbers_cm-1": "38 177 207 243 342 670 757 849 1182 1438 3111 3129", "to_the_nearest_spectators_Å": ["H4–O(l) 1.80", "H2–O(l) 2.02", "O3–F(l) 2.68"], "structure_Å": "O1 0.00 0.00 2.06; H2 -0.86 0.48 2.26; O3 -0.41 -1.41 2.35; H4 0.51 -1.80 2.43; Ir(s) 0.33 0.22 -0.08; O(l) 2.15 -2.30 1.86; O(l) -1.59 2.34 1.97; F(l) -0.73 -3.99 3.00"}}, "notes": ["Some of the clean face's values are from a cell of another width.", "In RPBE the reactant lies above the free molecule at this structure, so barriers and rates from that state mean little there."], "doubts": ["The barrier to getting through the layer from the gas has no estimate here, and may be what limits this step.", "Some of these results are doubtful; see the notes after them."], "notes_on_the_results": {"doubts": ["In rev-vdW-DF2 3 of 4 starts of H2O2* didn't stay as they were. The lowest of those became 2 OH*, 2.04 eV below the given state, which may be short-lived.", "On a rigid slab the saddle has no imaginary mode, so its lowest one is left out of the rates."]}, "run_times": ["a search for a fragment's layers with the learned potential PET-MAD (234 atoms): 5,997 s on 16 vCPUs (AMD EPYC).", "anneals by molecular dynamics, and relaxations with a learned potential, and not DFT (192 atoms): 169 s on one shared H100.", "relaxations with a learned potential, and not DFT (192 atoms): 3 s on one shared H100.", "rev-vdW-DF2 relaxation of a slab in our DFT code, 4 runs (192 atoms): 476 to 725 s each on 16 vCPUs (AMD EPYC).", "a run of our DFT code that needed more memory, 3 runs (192 to 196 atoms): 425 to 481 s each on 16 vCPUs (AMD EPYC, Intel Xeon).", "a run of our DFT code that needed more memory (192 atoms): 1,212 s on 32 vCPUs (AMD EPYC).", "rev-vdW-DF2 single point on a slab in our DFT code, with a search for lower electronic states (192 atoms): 1,584 s on 60 vCPUs (Intel Xeon).", "a search for a fragment's poses with the learned potential PET-MAD (154 atoms): 381 s on 16 vCPUs (AMD EPYC).", "a search for a step's saddles with the learned potential PET-MAD, 2 runs (154 to 196 atoms): 3,729 to 4,136 s each on 16 vCPUs (Intel Xeon).", "a search for a fragment's poses among spectators with the learned potential PET-MAD (196 atoms): 1,470 s on 16 vCPUs (AMD EPYC).", "rev-vdW-DF2 search for a saddle and its ends in our DFT code, with the learned potential PET-MAD choosing the steps (196 atoms): 4,933 s on 16 vCPUs (Intel Xeon).", "rev-vdW-DF2 single point on a slab in our DFT code, with a search for lower electronic states, 2 runs (192 to 196 atoms): 1,045 to 1,171 s each on 32 vCPUs (AMD EPYC).", "r²SCAN+rVV10 single point on a slab in our DFT code, with a search for lower electronic states, 2 runs (192 to 196 atoms): 1,039 to 1,425 s each on 16 vCPUs (AMD EPYC, Intel Xeon).", "optB88-vdW single point on a slab in our DFT code, with a search for lower electronic states, 2 runs (192 to 196 atoms): 266 to 357 s each on 16 vCPUs (AMD EPYC).", "RPBE single point on a slab in our DFT code, with a search for lower electronic states, 2 runs (192 to 196 atoms): 304 to 648 s each on 16 vCPUs (AMD EPYC, Intel Xeon).", "rev-vdW-DF2 single point on a slab in our DFT code, with a search for lower electronic states (192 atoms): 203 s on 16 vCPUs (AMD EPYC).", "rev-vdW-DF2 force constants of an adsorbate by finite differences in our DFT code (196 atoms): 1,530 s on 16 vCPUs (AMD EPYC)."]}